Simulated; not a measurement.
{"formula": "Cu3PSe4", "space_group": "I-42m", "property": "Pockels effect", "method": {"name": "r²SCAN perturbation theory for χ⁽²⁾, the Raman tensors, the Born charges and the vibrations at Γ, in a clamped cell at 0 K and at low optical frequency", "program": "The DFT code, with our own scripts for combining those by Veithen, Gonze and Ghosez's formula", "known_error": "The error of these figures isn't known, since our tests against measurement counted no such run."}, "notes": ["Copper's filled 3d levels lie too high in r²SCAN, which often makes the gap far too narrow, so the electrons' response may be several times too large.", "The remaining notes are on the crystal's structure and ground state.", "r²SCAN puts Cu's and Ag's filled d levels too high, so such a compound's gap is typically 0.6 to 1.1 eV too narrow, and can close."], "caution": "Some of these results are doubtful; see the notes after them.", "values": {"largest_r_pm_per_V": null, "largest_n3r_pm_per_V": null, "largest_n3r_over_the_permittivity_along_the_field_pm_per_V": null}, "structure": {"cell": {"a": 5.497, "c": 10.826}, "sites": [["Cu", "2a", 0, 0, 0], ["Cu", "4d", 0, 0.5, 0.25], ["P", "2b", 0, 0, 0.5], ["Se", "8i", 0.239, 0.239, 0.3767]], "relaxed_in": "r²SCAN", "starting_structure": "a calculated one from the Open Quantum Materials Database"}, "ground_state": {"method": "r²SCAN", "program": "dft", "energy_above_hull_meV_per_atom": 0, "magnetic_order": "none"}, "notes_on_the_results": {"notes": ["This run failed a check, so its figures are only in these notes, as calculated, and aren't given as values. In r²SCAN the gap is only 0.28 eV, under our limit of 0.3 eV, below which a response of third order may be far off. In r²SCAN the least direct gap is only 0.28 eV, under our limit of 0.7 eV, below which a response of third order depends strongly on the gap, and may not be converged. In r²SCAN the least direct gap is only 0.28 eV, under our limit of 0.3 eV, below which the response to a field may not be converged.", "The electrons' response keeps r²SCAN's own gap, which is about 0.3 eV on its k-mesh, though a mesh can miss the band edges. The cell is clamped, as above its acoustic resonances, so the part that a piezoelectric strain adds is left out.", "r in pm/V, with its electrons' and its ions' parts in brackets, and x, y and z along a, b and c: r₆₃ = +10.2 (+10.4, −0.16), r₄₁ = +9.50 (+9.93, −0.43), and symmetry gives the rest.", "The largest coefficient for any polarisation of the light and direction of the field is 11.3 pm/V, for light polarised at θ = 57° from z and φ = 45° from x, and a field at θ = 50° from z and φ = 45° from x. The clamped permittivity along that field is 16.9.", "Of that coefficient, taken as positive, the electrons give +11.7 pm/V and the ions −0.38. The ions' largest parts come from the vibrations at 97 cm⁻¹ (−0.49 pm/V, with its kinetic energy 51% on Cu and 41% on Se), 332 cm⁻¹ (−0.40 pm/V, with 85% on P and 14% on Se) and 199 cm⁻¹ (+0.39 pm/V, with 60% on Se and 40% on Cu).", "The electrons' refractive index n at low frequency is 3.877 for light polarised across c and 3.969 along it. A field E changes the refractive index n by −n³rE/2.", "The product n³r reaches 672 pm/V, for about the same light and field as r.", "The ratio of n³r to the clamped permittivity along the field reaches 39.7 pm/V, for about the same light and field as r."]}, "run_times": {"this_property": ["r²SCAN DFPT Raman tensors and χ⁽²⁾ with their ground state (8 atoms, 5×5×5 k-mesh, 10×10×10 k-mesh for the density and further k-points of its own for the field's response): 19 min on 16 vCPUs (AMD EPYC).", "r²SCAN DFPT Γ-point phonons, permittivity and Born charges with their ground state (8 atoms, 245 k-points, further k-points of its own for the field's response): 82 s on 16 vCPUs (AMD EPYC).", "Together these used 5.4 vCPU-hours."]}}